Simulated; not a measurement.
{"formula": "CeNbO4", "space_group": "I4_1/a", "property": "effective masses", "method": {"name": "r²SCAN+U without spin–orbit coupling or phonons, as the bare bands' conductivity masses, averaged over each edge's carriers at 300 K", "program": "The DFT code and BoltzTraP2 26.3.1"}, "notes": ["A carrier's mass is the harmonic mean over directions.", "The distance to the next band is the least at one k-point, among the states within 0.1 eV of the edge.", "A density-of-states mass is that of one band with both spins which would hold as many carriers.", "The moments are held in their order, which a real crystal may have lost at 300 K. Another order, even of nearly the same energy, can halve or double a heavy mass.", "These masses can depend strongly on the U, and with the same U two codes differed by a quarter in one of our tests. Real carriers in such a crystal may hop as small polarons, which are left out.", "Coordinates of k are in the reciprocal axes of the conventional cell.", "The remaining notes are on the crystal's structure and ground state.", "In our tests on UO₂, CeO₂ and CeF₃, the gap in r²SCAN+U was about 1 to 3 eV too narrow (against the measured gaps in Chen and Kaltsoyannis, J. Phys. Chem. C 126, 11426, 2022; Lukens et al., Chemical Science, 2023; and Itoh et al., Journal of Luminescence, 2009).", "r²SCAN+U can choose the wrong magnetic order, or give one to a crystal that really has none."], "caution": "Some of these results are doubtful; see the notes after them.", "values": {"electron_mass_mₑ": 6.4, "electron_masses_by_direction_mₑ": {"in the ab plane": 4.5, "along c": 37}, "electron_density_of_states_mass_mₑ": 9.7, "effective_density_of_conduction_states_at_300_K_per_cm3": 7.6e+20, "conduction_bottom_at": "near k = (0.44, 0.44, 0.44)", "distance_to_the_next_conduction_band_of_its_spin_eV": 0.0, "distance_to_the_conduction_bottom_of_the_other_spin_eV": 0.1, "hole_mass_mₑ": 21, "hole_masses_by_direction_mₑ": {"in the ab plane": 21, "along c": 21}, "hole_density_of_states_mass_mₑ": 8.6, "effective_density_of_valence_states_at_300_K_per_cm3": 6.3e+20, "valence_top_at": "Γ", "distance_to_the_next_valence_band_of_its_spin_eV": 0.0, "distance_to_the_valence_top_of_the_other_spin_eV": 2.96}, "structure": {"origin_choice": 2, "cell": {"a": 5.373, "c": 11.513}, "sites": [["Ce", "4a", 0, 0.25, 0.125], ["Nb", "4b", 0, 0.25, 0.625], ["O", "16f", 0.1646, 0.0059, 0.7113]], "relaxed_in": "r²SCAN+U (U = 1 eV on Ce)", "starting_structure": "a measured one from the Crystallography Open Database"}, "ground_state": {"method": "r²SCAN+U", "program": "dft", "energy_above_hull_meV_per_atom": 0, "magnetic_order": "ferromagnetic", "kind_of_order_is_decided_in_this_method": false}, "notes_on_the_results": {"notes": ["The gap of these bands, 1.56 eV, is well under HSE06's, 3.25, so their edges may be other states than the real ones, or have other shapes.", "The conduction band may be cerium's 4f, which r²SCAN misplaces.", "The remaining notes are on the crystal's structure and ground state.", "The magnetic order is undecided, since the lowest states are too close to rank with confidence.", "The gap depends on the order: in r²SCAN+U and on the same k-points, another state, with opposed spins and no net moment, has a gap that is 0.08 eV wider."], "on_the_method": {"known_error": "We have no test on magnets or on bands as narrow as its electrons' and holes', whose masses depend strongly on the functional and the U, and whose real carriers often hop as small polarons."}}, "run_times": {"this_property": ["r²SCAN+U single point with band energies, 6 runs (12 atoms, 256 k-points, spin-polarised): from 20 s (bands at 1 k-point) to 49 s (bands at 320 k-points) on 16 vCPUs (AMD EPYC), summing to 3.5 min.", "BoltzTraP2, band interpolation and Boltzmann transport (12 atoms, 12 bands, 399 irreducible k-points): 9 s on 4 vCPUs (Intel Xeon).", "Together these used 56 vCPU-minutes."]}}